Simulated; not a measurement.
{"material": "amorphous Nb₆₃Ti₃₇ oxide", "nominal_atomic_percent": {"Nb": 19.0, "O": 69.83, "Ti": 11.16}, "how_its_cells_were_made": "The learned potential PET-MAD-S 1.6 cooled 6 melts of about 98 atoms (starting temperature 3300 to 3600 K) at 73 to 80 K/ps, with its pressure corrected to DFT's, to 45% of their starting temperature, and then to 300 K in a few ps. VASP, in r²SCAN+rVV10 without spin, then relaxed each glass's atoms and volume at 0 K. Springs kept the hot anions from pairing. So fast a quench leaves more disorder than a real glass has, and the composition may really crystallise or unmix.", "cell": "Number 5 of 6. One cell's values scatter about the glass's.", "atoms_in_the_cell": {"Nb": 18, "O": 67, "Ti": 11}, "structure": {"method": "A learned potential's quench, last relaxed in r²SCAN+rVV10 by our DFT code.", "cubic_cell_side_angstrom": 10.653, "positions_angstrom": {"Nb": [[7.17, 9.98, 7.74], [10.04, 0.17, 8.89], [9.37, 4.07, 8.63], [3.23, 0.13, 1.4], [7.47, 8.57, 0.17], [2.04, 10.56, 6.21], [10.26, 7.24, 9.17], [5.49, 4.03, 4.32], [0.92, 2.16, 0.59], [1.93, 5.08, 3.9], [8.73, 3.79, 1.5], [2.45, 7.39, 2.0], [6.08, 1.1, 1.94], [5.71, 4.98, 0.37], [9.33, 7.49, 2.51], [9.87, 8.18, 5.59], [3.94, 0.78, 9.08], [3.2, 8.28, 9.12]], "O": [[0.9, 9.12, 5.49], [10.6, 3.03, 2.01], [7.31, 7.61, 2.19], [8.53, 0.77, 7.71], [10.11, 0.76, 3.3], [9.44, 2.25, 5.65], [1.72, 5.41, 2.06], [2.82, 6.92, 3.73], [3.75, 10.47, 5.29], [2.06, 1.51, 2.01], [8.5, 9.16, 6.41], [8.97, 9.31, 1.44], [2.28, 9.3, 2.01], [5.71, 0.1, 8.67], [5.67, 5.96, 4.57], [5.63, 2.59, 3.05], [10.26, 4.5, 7.04], [1.3, 1.41, 5.51], [9.14, 9.03, 3.87], [7.01, 3.6, 0.63], [6.89, 0.05, 3.55], [4.4, 7.41, 1.74], [4.66, 7.38, 8.71], [7.92, 1.28, 1.59], [3.15, 9.79, 7.9], [10.38, 0.86, 10.6], [7.04, 8.26, 8.82], [9.5, 6.75, 4.32], [3.52, 4.2, 3.98], [1.74, 7.36, 8.13], [0.45, 5.58, 9.53], [5.78, 9.07, 6.51], [4.79, 1.21, 0.54], [0.43, 7.6, 2.12], [7.87, 3.23, 7.94], [5.89, 5.16, 2.39], [0.67, 10.6, 7.61], [6.61, 6.48, 6.83], [9.93, 7.3, 7.3], [3.75, 9.61, 10.42], [6.42, 9.83, 0.88], [1.23, 6.13, 5.44], [8.52, 3.23, 3.3], [0.66, 3.73, 4.46], [1.73, 3.47, 10.28], [2.36, 0.95, 10.26], [2.44, 7.08, 10.63], [3.69, 6.63, 6.33], [6.58, 0.72, 6.12], [2.09, 3.94, 6.66], [5.44, 8.37, 4.24], [8.49, 5.77, 8.86], [4.73, 3.56, 6.12], [9.03, 5.52, 1.87], [4.54, 0.07, 2.77], [4.5, 2.56, 9.03], [7.0, 3.43, 5.27], [3.89, 4.74, 0.48], [6.45, 6.73, 0.01], [3.11, 5.0, 8.54], [0.16, 9.02, 9.45], [9.65, 3.41, 10.44], [8.37, 9.94, 9.51], [9.13, 7.38, 0.06], [3.02, 1.52, 7.45], [5.83, 4.84, 9.11], [10.6, 2.32, 8.22]], "Ti": [[2.15, 5.97, 6.96], [3.7, 3.31, 7.52], [5.51, 10.15, 4.91], [10.08, 2.48, 3.84], [5.32, 7.3, 5.9], [5.72, 7.01, 2.87], [0.51, 2.93, 6.57], [2.35, 5.18, 10.14], [7.75, 2.18, 6.39], [8.65, 10.51, 2.77], [6.67, 6.37, 8.62]]}}, "density": {"method": "The volume that VASP's r²SCAN+rVV10 gave after the learned potential's quench.", "known_error": "It was 4% from the measured density (root mean square) in 45 oxide glasses and dense films.", "g_per_cm3": 4.49}, "thermal_conductivity": {"method": "Calculated by the harmonic theory of Allen and Feldman, in r²SCAN+rVV10 without spin, by our plane-wave PAW DFT code. That relaxed the cell's atoms again at its volume, to 0.003 eV/Å, and found its force constants by perturbation theory, at 500 eV and Γ. They were interpolated to 4×4×4 wavevectors, with the long-ranged forces of the Born charges. A mode's diffusivity sums its couplings to the others by the heat flux, and we gave that sum's delta function a Gaussian's standard deviation of 1.2 meV, which is four spacings of the lower half of the modes. The modes have Bose–Einstein statistics, and the structure is frozen at every temperature. Anharmonicity, the long free paths of sound waves, any electrons' heat and a film's interfaces are left out.", "known_error": "It usually reads low, and it failed its check on films. For about 55 bulk oxide glasses at room temperature, it gave a median 0.8 of the measured value, and 0.65 to 1.1 for eight in ten. About a quarter of those were measured as diffusivities, which we multiplied by our own heat capacities. For 19 oxide and nitride films the median was 0.8 too, but that range was 0.5 to 1.6, and it predicted the changes between one laboratory's films no better than assuming none. In–Zn and In–Ga–Zn oxides read 0.45 to 0.75, and no oxide of Hf or Zr could be checked. Other temperatures are nearly unchecked, and the cold values can be much lower still, as Si₃N₄'s was at 100 K.", "cautions": ["Some of these results are doubtful; see the notes after them."], "at_300_k_w_per_m_k": 1.0, "along_x_y_and_z_at_300_k_w_per_m_k": [0.992, 1.04, 0.985], "by_temperature_w_per_m_k": {"100 K": 0.478, "150 K": 0.68, "200 K": 0.825, "250 K": 0.929, "300 K": 1.0, "400 K": 1.1, "500 K": 1.16, "600 K": 1.19}, "notes_on_the_results": {"cautions": ["In this cell, some interpolated modes away from Γ are imaginary, and are left out."]}}, "dielectric_response": {"method": "Perturbation theory in r²SCAN+rVV10 by our DFT code, on a shifted 2×2×2 mesh, with the ions' part from the harmonic modes at Γ. One soft mode can dominate that part in a cell.", "known_error": "These weren't themselves checked against measurements. In 356 oxide cells both constants were a median 2% above those of a method in VASP, whose static constant erred by about 25% against measured oxides. That one was 1.6 to 1.8 times too high for five of nine films with much La or Zr, and only 0.4 to 0.6 of the four highest measured constants, those of Nb₂O₅, SrTa₂O₆, LaLuO₃ and a bismuth borate.", "electronic_dielectric_constant": 5.26, "static_dielectric_constant": 36.5, "mean_born_charges_e": {"Nb": 6.56, "O": -2.65, "Ti": 5.38}}, "run_times": ["r²SCAN+rVV10 relaxation, perturbation theory with a field and Allen–Feldman sums in our DFT code (96 atoms): 477 s on 16 vCPUs (AMD EPYC)."]}